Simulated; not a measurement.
{"formula": "Ge7Si25", "space_group": "P1", "property": "infrared spectrum", "method": {"name": "r²SCAN, from the harmonic vibrations at Γ and the Born charges", "program": "dft", "known_error": "In our tests of r²SCAN on 200 measured infrared and Raman lines of 41 crystals, half of the frequencies were within 1.6% and nine in ten within 7%, soft ones worst, but no intensity was compared with a measurement."}, "notes": ["By symmetry, the optical modes are 93A, seen in both Raman and infrared spectra.", "Only a few kinds of bond are examined in naming a mode's motion, so it may also stretch others.", "The lines are at their harmonic, transverse frequencies. Stability away from Γ wasn't calculated. Intensities are areas, averaged over directions and for a mole of the formula as it's written. A relative one has the largest as 100. Only the main shares of the kinetic energy are given."], "caution": "Some of these results are doubtful; see the notes after them.", "values": {"infrared_active_lines": 93, "strongest_line_cm-1": 181, "its_intensity_km_per_mol": 1.13, "total_intensity_km_per_mol": 14.8, "highest_polar_longitudinal_frequency_cm-1": 506, "lines": [{"frequency_cm-1": 71, "symmetry": "A", "relative_intensity": 12, "raman_active": true, "kinetic_energy": "Ge 69%, Si 31%"}, {"frequency_cm-1": 84, "symmetry": "A", "relative_intensity": 1, "raman_active": true, "kinetic_energy": "Si 66%, Ge 34%"}, {"frequency_cm-1": 89, "symmetry": "A", "relative_intensity": 21, "raman_active": true, "kinetic_energy": "Ge 68%, Si 32%"}, {"frequency_cm-1": 92, "symmetry": "A", "relative_intensity": 7, "raman_active": true, "kinetic_energy": "Ge 62%, Si 38%"}, {"frequency_cm-1": 93, "symmetry": "A", "relative_intensity": 7, "raman_active": true, "kinetic_energy": "Ge 63%, Si 37%"}, {"frequency_cm-1": 99, "symmetry": "A", "relative_intensity": 4, "raman_active": true, "kinetic_energy": "Si 52%, Ge 48%"}, {"frequency_cm-1": 101, "symmetry": "A", "relative_intensity": 1, "raman_active": true, "kinetic_energy": "Si 53%, Ge 47%"}, {"frequency_cm-1": 108, "symmetry": "A", "relative_intensity": 1, "raman_active": true, "kinetic_energy": "Si 64%, Ge 36%"}, {"frequency_cm-1": 109, "symmetry": "A", "relative_intensity": 87, "raman_active": true, "kinetic_energy": "Ge 53%, Si 47%"}, {"frequency_cm-1": 120, "symmetry": "A", "relative_intensity": 9, "raman_active": true, "kinetic_energy": "Ge 66%, Si 34%"}, {"frequency_cm-1": 121, "symmetry": "A", "relative_intensity": 4, "raman_active": true, "kinetic_energy": "Ge 56%, Si 44%"}, {"frequency_cm-1": 130, "symmetry": "A", "relative_intensity": 16, "raman_active": true, "kinetic_energy": "Ge 53%, Si 47%"}, {"frequency_cm-1": 131, "symmetry": "A", "relative_intensity": 30, "raman_active": true, "kinetic_energy": "Ge 54%, Si 46%"}, {"frequency_cm-1": 135, "symmetry": "A", "relative_intensity": 5, "raman_active": true, "kinetic_energy": "Ge 55%, Si 45%"}, {"frequency_cm-1": 137, "symmetry": "A", "relative_intensity": 7, "raman_active": true, "kinetic_energy": "Si 65%, Ge 35%"}, {"frequency_cm-1": 140, "symmetry": "A", "relative_intensity": 2, "raman_active": true, "kinetic_energy": "Ge 51%, Si 49%"}, {"frequency_cm-1": 142, "symmetry": "A", "relative_intensity": 12, "raman_active": true, "kinetic_energy": "Si 87%"}, {"frequency_cm-1": 146, "symmetry": "A", "relative_intensity": 3, "raman_active": true, "kinetic_energy": "Si 62%, Ge 38%"}, {"frequency_cm-1": 150, "symmetry": "A", "relative_intensity": 3, "raman_active": true, "kinetic_energy": "Si 52%, Ge 48%"}, {"frequency_cm-1": 153, "symmetry": "A", "relative_intensity": 6, "raman_active": true, "kinetic_energy": "Ge 50%, Si 50%"}, {"frequency_cm-1": 156, "symmetry": "A", "relative_intensity": 0, "raman_active": true, "kinetic_energy": "Si 98%"}, {"frequency_cm-1": 166, "symmetry": "A", "relative_intensity": 79, "raman_active": true, "kinetic_energy": "Si 73%, Ge 27%"}, {"frequency_cm-1": 169, "symmetry": "A", "relative_intensity": 8, "raman_active": true, "kinetic_energy": "Si 77%, Ge 23%"}, {"frequency_cm-1": 176, "symmetry": "A", "relative_intensity": 27, "raman_active": true, "kinetic_energy": "Si 73%, Ge 27%"}, {"frequency_cm-1": 181, "symmetry": "A", "relative_intensity": 100, "raman_active": true, "kinetic_energy": "Si 75%, Ge 25%"}, {"frequency_cm-1": 183, "symmetry": "A", "relative_intensity": 5, "raman_active": true, "kinetic_energy": "Si 73%, Ge 27%"}, {"frequency_cm-1": 188, "symmetry": "A", "relative_intensity": 29, "raman_active": true, "kinetic_energy": "Si 84%, Ge 16%"}, {"frequency_cm-1": 194, "symmetry": "A", "relative_intensity": 40, "raman_active": true, "kinetic_energy": "Si 92%"}, {"frequency_cm-1": 198, "symmetry": "A", "relative_intensity": 25, "raman_active": true, "kinetic_energy": "Si 91%"}, {"frequency_cm-1": 203, "symmetry": "A", "relative_intensity": 3, "raman_active": true, "kinetic_energy": "Si 94%"}, {"frequency_cm-1": 208, "symmetry": "A", "relative_intensity": 7, "raman_active": true, "kinetic_energy": "Si 96%"}, {"frequency_cm-1": 212, "symmetry": "A", "relative_intensity": 5, "raman_active": true, "kinetic_energy": "Si 92%"}, {"frequency_cm-1": 242, "symmetry": "A", "relative_intensity": 10, "raman_active": true, "kinetic_energy": "Ge 57%, Si 43%"}, {"frequency_cm-1": 245, "symmetry": "A", "relative_intensity": 2, "raman_active": true, "kinetic_energy": "Si 56%, Ge 44%"}, {"frequency_cm-1": 252, "symmetry": "A", "relative_intensity": 5, "raman_active": true, "kinetic_energy": "Ge 76%, Si 24%"}, {"frequency_cm-1": 264, "symmetry": "A", "relative_intensity": 9, "raman_active": true, "kinetic_energy": "Si 56%, Ge 44%"}, {"frequency_cm-1": 273, "symmetry": "A", "relative_intensity": 5, "raman_active": true, "kinetic_energy": "Ge 62%, Si 38%"}, {"frequency_cm-1": 276, "symmetry": "A", "relative_intensity": 1, "raman_active": true, "kinetic_energy": "Ge 59%, Si 41%"}, {"frequency_cm-1": 282, "symmetry": "A", "relative_intensity": 7, "raman_active": true, "kinetic_energy": "Si 57%, Ge 43%"}, {"frequency_cm-1": 295, "symmetry": "A", "relative_intensity": 6, "raman_active": true, "kinetic_energy": "Si 67%, Ge 33%"}, {"frequency_cm-1": 303, "symmetry": "A", "relative_intensity": 2, "raman_active": true, "kinetic_energy": "Si 72%, Ge 28%"}, {"frequency_cm-1": 307, "symmetry": "A", "relative_intensity": 1, "raman_active": true, "kinetic_energy": "Si 74%, Ge 26%"}, {"frequency_cm-1": 315, "symmetry": "A", "relative_intensity": 9, "raman_active": true, "kinetic_energy": "Si 79%, Ge 21%"}, {"frequency_cm-1": 323, "symmetry": "A", "relative_intensity": 5, "raman_active": true, "kinetic_energy": "Si 83%, Ge 17%", "motion": "stretches Ge–Si"}, {"frequency_cm-1": 327, "symmetry": "A", "relative_intensity": 4, "raman_active": true, "kinetic_energy": "Si 81%, Ge 19%"}, {"frequency_cm-1": 331, "symmetry": "A", "relative_intensity": 0, "raman_active": true, "kinetic_energy": "Si 82%, Ge 18%", "motion": "stretches Ge–Si"}, {"frequency_cm-1": 336, "symmetry": "A", "relative_intensity": 8, "raman_active": true, "kinetic_energy": "Si 84%, Ge 16%", "motion": "stretches Ge–Si"}, {"frequency_cm-1": 347, "symmetry": "A", "relative_intensity": 4, "raman_active": true, "kinetic_energy": "Si 85%, Ge 15%", "motion": "stretches Ge–Si"}, {"frequency_cm-1": 349, "symmetry": "A", "relative_intensity": 5, "raman_active": true, "kinetic_energy": "Si 85%, Ge 15%", "motion": "stretches Ge–Si"}, {"frequency_cm-1": 353, "symmetry": "A", "relative_intensity": 8, "raman_active": true, "kinetic_energy": "Si 89%"}, {"frequency_cm-1": 362, "symmetry": "A", "relative_intensity": 8, "raman_active": true, "kinetic_energy": "Si 92%"}, {"frequency_cm-1": 365, "symmetry": "A", "relative_intensity": 8, "raman_active": true, "kinetic_energy": "Si 93%"}, {"frequency_cm-1": 370, "symmetry": "A", "relative_intensity": 8, "raman_active": true, "kinetic_energy": "Si 96%"}, {"frequency_cm-1": 377, "symmetry": "A", "relative_intensity": 8, "raman_active": true, "kinetic_energy": "Si 91%", "motion": "stretches Ge–Si"}, {"frequency_cm-1": 378, "symmetry": "A", "relative_intensity": 12, "raman_active": true, "kinetic_energy": "Si 93%", "motion": "stretches Ge–Si"}, {"frequency_cm-1": 384, "symmetry": "A", "relative_intensity": 9, "raman_active": true, "kinetic_energy": "Si 94%", "motion": "stretches Ge–Si and Si–Si"}, {"frequency_cm-1": 386, "symmetry": "A", "relative_intensity": 9, "raman_active": true, "kinetic_energy": "Si 93%"}, {"frequency_cm-1": 390, "symmetry": "A", "relative_intensity": 60, "raman_active": true, "kinetic_energy": "Si 77%, Ge 23%", "motion": "stretches Ge–Si"}, {"frequency_cm-1": 394, "symmetry": "A", "relative_intensity": 14, "raman_active": true, "kinetic_energy": "Si 93%", "motion": "stretches Ge–Si and Si–Si"}, {"frequency_cm-1": 397, "symmetry": "A", "relative_intensity": 2, "raman_active": true, "kinetic_energy": "Si 89%", "motion": "stretches Ge–Si"}, {"frequency_cm-1": 398, "symmetry": "A", "relative_intensity": 42, "raman_active": true, "kinetic_energy": "Si 87%", "motion": "stretches Ge–Si"}, {"frequency_cm-1": 402, "symmetry": "A", "relative_intensity": 38, "raman_active": true, "kinetic_energy": "Si 79%, Ge 21%", "motion": "stretches Ge–Si"}, {"frequency_cm-1": 418, "symmetry": "A", "relative_intensity": 90, "raman_active": true, "kinetic_energy": "Si 94%", "motion": "stretches Si–Si and Ge–Si"}, {"frequency_cm-1": 420, "symmetry": "A", "relative_intensity": 25, "raman_active": true, "kinetic_energy": "Si 95%", "motion": "stretches Si–Si and Ge–Si"}, {"frequency_cm-1": 425, "symmetry": "A", "relative_intensity": 16, "raman_active": true, "kinetic_energy": "Si 94%", "motion": "stretches Si–Si and Ge–Si"}, {"frequency_cm-1": 427, "symmetry": "A", "relative_intensity": 2, "raman_active": true, "kinetic_energy": "Si 93%", "motion": "stretches Si–Si and Ge–Si"}, {"frequency_cm-1": 429, "symmetry": "A", "relative_intensity": 8, "raman_active": true, "kinetic_energy": "Si 93%", "motion": "stretches Si–Si and Ge–Si"}, {"frequency_cm-1": 432, "symmetry": "A", "relative_intensity": 4, "raman_active": true, "kinetic_energy": "Si 94%", "motion": "stretches Si–Si and Ge–Si"}, {"frequency_cm-1": 434, "symmetry": "A", "relative_intensity": 2, "raman_active": true, "kinetic_energy": "Si 94%", "motion": "stretches Si–Si and Ge–Si"}, {"frequency_cm-1": 437, "symmetry": "A", "relative_intensity": 34, "raman_active": true, "kinetic_energy": "Si 94%", "motion": "stretches Si–Si and Ge–Si"}, {"frequency_cm-1": 445, "symmetry": "A", "relative_intensity": 9, "raman_active": true, "kinetic_energy": "Si 95%", "motion": "stretches Si–Si"}, {"frequency_cm-1": 449, "symmetry": "A", "relative_intensity": 14, "raman_active": true, "kinetic_energy": "Si 97%", "motion": "stretches Si–Si"}, {"frequency_cm-1": 453, "symmetry": "A", "relative_intensity": 16, "raman_active": true, "kinetic_energy": "Si 98%", "motion": "stretches Si–Si"}, {"frequency_cm-1": 455, "symmetry": "A", "relative_intensity": 6, "raman_active": true, "kinetic_energy": "Si 97%", "motion": "stretches Si–Si"}, {"frequency_cm-1": 458, "symmetry": "A", "relative_intensity": 0, "raman_active": true, "kinetic_energy": "Si 100%", "motion": "stretches Si–Si"}, {"frequency_cm-1": 462, "symmetry": "A", "relative_intensity": 11, "raman_active": true, "kinetic_energy": "Si 97%", "motion": "stretches Si–Si"}, {"frequency_cm-1": 467, "symmetry": "A", "relative_intensity": 7, "raman_active": true, "kinetic_energy": "Si 99%", "motion": "stretches Si–Si"}, {"frequency_cm-1": 470, "symmetry": "A", "relative_intensity": 8, "raman_active": true, "kinetic_energy": "Si 99%", "motion": "stretches Si–Si"}, {"frequency_cm-1": 473, "symmetry": "A", "relative_intensity": 12, "raman_active": true, "kinetic_energy": "Si 100%", "motion": "stretches Si–Si"}, {"frequency_cm-1": 474, "symmetry": "A", "relative_intensity": 5, "raman_active": true, "kinetic_energy": "Si 100%", "motion": "stretches Si–Si"}, {"frequency_cm-1": 476, "symmetry": "A", "relative_intensity": 5, "raman_active": true, "kinetic_energy": "Si 99%", "motion": "stretches Si–Si"}, {"frequency_cm-1": 477, "symmetry": "A", "relative_intensity": 0, "raman_active": true, "kinetic_energy": "Si 100%", "motion": "stretches Si–Si"}, {"frequency_cm-1": 480, "symmetry": "A", "relative_intensity": 14, "raman_active": true, "kinetic_energy": "Si 99%", "motion": "stretches Si–Si"}, {"frequency_cm-1": 480, "symmetry": "A", "relative_intensity": 2, "raman_active": true, "kinetic_energy": "Si 100%", "motion": "stretches Si–Si"}, {"frequency_cm-1": 481, "symmetry": "A", "relative_intensity": 22, "raman_active": true, "kinetic_energy": "Si 100%", "motion": "stretches Si–Si"}, {"frequency_cm-1": 482, "symmetry": "A", "relative_intensity": 19, "raman_active": true, "kinetic_energy": "Si 99%", "motion": "stretches Si–Si"}, {"frequency_cm-1": 487, "symmetry": "A", "relative_intensity": 28, "raman_active": true, "kinetic_energy": "Si 100%", "motion": "stretches Si–Si"}, {"frequency_cm-1": 488, "symmetry": "A", "relative_intensity": 14, "raman_active": true, "kinetic_energy": "Si 100%", "motion": "stretches Si–Si"}, {"frequency_cm-1": 493, "symmetry": "A", "relative_intensity": 12, "raman_active": true, "kinetic_energy": "Si 99%", "motion": "stretches Si–Si"}, {"frequency_cm-1": 495, "symmetry": "A", "relative_intensity": 3, "raman_active": true, "kinetic_energy": "Si 100%", "motion": "stretches Si–Si"}, {"frequency_cm-1": 503, "symmetry": "A", "relative_intensity": 12, "raman_active": true, "kinetic_energy": "Si 99%", "motion": "stretches Si–Si"}, {"frequency_cm-1": 504, "symmetry": "A", "relative_intensity": 18, "raman_active": true, "kinetic_energy": "Si 99%", "motion": "stretches Si–Si"}, {"frequency_cm-1": 506, "symmetry": "A", "relative_intensity": 15, "raman_active": true, "kinetic_energy": "Si 100%", "motion": "stretches Si–Si"}]}, "structure": {"cell": {"a": 6.721, "b": 6.722, "c": 15.523, "alpha": 90, "beta": 90, "gamma": 70.53}, "sites": [["Ge", "1a", 0, 0, 0], ["Ge", "1a", 0.0003, 0.5004, 0.1248], ["Ge", "1a", 0.3725, 0.873, 0.7513], ["Ge", "1a", 0.3789, 0.8723, 0.2521], ["Ge", "1a", 0.8712, 0.3775, 0.2544], ["Ge", "1a", 0.8729, 0.3722, 0.751], ["Ge", "1a", 0.9951, 0.9949, 0.2534], ["Si", "1a", -0.0001, 0.4999, 0.3804], ["Si", "1a", -0.0005, 0.4994, 0.625], ["Si", "1a", -0.0003, 0.4998, 0.8767], ["Si", "1a", 0.3733, 0.3736, 0.3782], ["Si", "1a", 0.373, 0.3732, 0.6259], ["Si", "1a", 0.3732, 0.3735, 0.8771], ["Si", "1a", 0.3729, 0.8734, 0.5022], ["Si", "1a", 0.3786, 0.8727, 0.0012], ["Si", "1a", 0.3792, 0.3729, 0.1258], ["Si", "1a", 0.4953, 0.4953, 0.2525], ["Si", "1a", 0.4949, 0.4948, 0.7514], ["Si", "1a", 0.5003, 0.0002, 0.1249], ["Si", "1a", 0.4998, -0.0002, 0.3795], ["Si", "1a", 0.4995, -0.0004, 0.625], ["Si", "1a", 0.4999, -0.0003, 0.8775], ["Si", "1a", 0.5, 0.4998, 0.0009], ["Si", "1a", 0.4995, 0.4995, 0.5021], ["Si", "1a", 0.8705, 0.8768, 0.1257], ["Si", "1a", 0.8716, 0.3773, 0.9991], ["Si", "1a", 0.8722, 0.8719, 0.3808], ["Si", "1a", 0.8722, 0.8718, 0.8747], ["Si", "1a", 0.8733, 0.3726, 0.5026], ["Si", "1a", 0.8728, 0.8726, 0.6259], ["Si", "1a", 0.9948, 0.9947, 0.7506], ["Si", "1a", 0.9995, 0.9994, 0.503]], "relaxed_in": "r²SCAN", "starting_structure": "a calculated one from the Open Quantum Materials Database"}, "ground_state": {"method": "r²SCAN", "program": "dft", "energy_above_hull_meV_per_atom": 6, "magnetic_order": "none"}, "notes_on_the_results": {"notes": ["The second strongest line, at 418 cm⁻¹, is 90% as strong as the strongest, so a small error could make them change places.", "The Born charges, as means over directions and each element's atoms, are 0.05 for Ge and −0.01 for Si.", "The remaining notes are on the crystal's structure and ground state.", "At its size, the gap in r²SCAN is typically 20 to 40% too narrow, by our tests, and can be under half the real one."]}, "run_times": {"this_property": ["r²SCAN DFPT Γ-point phonons, permittivity and Born charges with their ground state (32 atoms, 32 k-points, 147-point k-mesh for the density and further k-points of its own for the field's response): 22 min on 16 vCPUs (AMD EPYC)."]}}